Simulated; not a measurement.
{"formula": "RbV3F9", "space_group": "P6/mmm", "property": "Bader charges", "method": {"name": "r²SCAN+U (U = 1 eV on V), with Bader's analysis of the density", "program": "our DFT code", "known_error": "In our tests on over 100 crystals, our DFT code's and VASP's mean charges of an element differed by 0.01 e in the median, and by about 0.3 e at most, in perchlorates, where our DFT code's match a calculation with all the electrons."}, "notes": ["A Bader charge is not an oxidation state: in a salt it's usually smaller, and in an alloy it also counts how the atoms share the space.", "Our own script averages the atoms' charges, and gives any maximum of the density on a bond between two like atoms of a non-metal or metalloid to those atoms.", "Electrons between the atoms, as in an electride, count as an atom's unless the density has a maximum there.", "The remaining notes are on the crystal's structure and ground state.", "r²SCAN+U can choose the wrong magnetic order, or give one to a crystal that really has none."], "caution": "The crystal's structure or ground state is in some doubt; see the notes after the results.", "structure": {"cell": {"a": 7.504, "c": 3.909}, "sites": [["Rb", "1a", 0, 0, 0], ["V", "3g", 0.5, 0, 0.5], ["F", "3f", 0.5, 0, 0], ["F", "6m", 0.2013, 0.4026, 0.5]], "relaxed_in": "r²SCAN+U (U = 1 eV on V)", "starting_structure": "a calculated one from the Alexandria database"}, "values": {"mean_charges_e": {"Rb": 0.94, "V": 2.0, "F": -0.77}, "mean_basin_volumes_Å3": {"Rb": 28.9, "V": 8.5, "F": 15.1}}, "ground_state": {"method": "r²SCAN+U", "program": "our DFT code", "energy_above_hull_meV_per_atom": 0, "magnetic_order": "ferromagnetic"}, "notes_on_the_results": {"notes": ["The remaining notes are on the crystal's structure and ground state.", "The crystal comes out as a metal with its U, which suits insulators: a U favours moments, and an order of charges or orbitals that would open a gap can be missed."]}, "run_times": {"this_property": ["Our DFT code, r²SCAN+U single point with Bader charges (13 atoms, 784 k-points, spin-polarised): 26 s on 16 vCPUs (Intel Xeon)."]}}